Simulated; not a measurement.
{"formula": "Hf4VIr3", "space_group": "I4/mmm", "property": "magnetic ground state among collinear orders", "method": {"name": "r²SCAN", "program": "dft", "known_error": "On metals of V to Ni other than oxides and halides in our tests, it told rightly whether a magnet has a net moment or is an antiferromagnet in 82 of 96, made strong magnets' net moments 14% too large on average, and gave moments to 13 of 22 that have no magnetic order. Its competing phases and elements may have used any of our builds. Put on one zero, their energies agreed within 0.13 meV per atom in nine of ten, but about one magnetic run in fifty ended in another state."}, "notes": ["The moments are spins alone, and a site's is that within a sphere whose radius is about 0.4 of its atom's shortest bond.", "A label such as Ir2 counts that element's sites, in the structure's order.", "The values with spin–orbit coupling rest on a further run, with no atom moved and the spins started along c. All the others leave it out.", "Moments that are too large can reverse the polarisation's sign, as they do in iron.", "In our tests r²SCAN made most magnetic metals' net moments too large, a few by over half. A weak moment can be several times too large, and even a large one may not be real."], "caution": "Some of these results are doubtful; see the notes after them.", "values": {"magnetic_order": "ferromagnetic", "kind_of_order_is_decided_in_this_method": false, "net_moment_μB_per_formula_unit": 0.92, "magnetisation_T": 0.078, "site_moments_μB": {"Hf": -0.06, "V": 1.25, "Ir2": -0.06}, "spin_polarisation_at_fermi_level_percent": -46, "with_spin_orbit": {"sizes_of_spin_moments_μB": {"V": 1.24}, "net_spin_moment_μB_per_formula_unit": 0.79}, "without_it_on_the_same_k_points": {"sizes_of_spin_moments_μB": {"V": 1.2}, "net_spin_moment_μB_per_formula_unit": 0.71}, "list_of_orders": [{"order": "parallel spins", "energy_meV_per_magnetic_atom": 0}, {"order": "spins opposed in none of the V–V pairs at 4.65 Å and half at 7.20 Å", "energy_meV_per_magnetic_atom": 3.4}, {"order": "spins opposed in none of the V–V pairs at 4.65 Å and all at 7.20 Å", "energy_meV_per_magnetic_atom": 17.8}, {"order": "spins opposed in all of the V–V pairs at 4.65 Å and half at 7.20 Å", "energy_meV_per_magnetic_atom": 38}]}, "structure": {"cell": {"a": 4.649, "c": 12.805}, "sites": [["Hf", "8g", 0, 0.5, 0.1252], ["V", "2a", 0, 0, 0], ["Ir", "2b", 0, 0, 0.5], ["Ir", "4e", 0, 0, 0.248]], "relaxed_in": "r²SCAN", "starting_structure": "a calculated one from the Alexandria database"}, "ground_state": {"method": "r²SCAN", "program": "dft", "energy_above_hull_meV_per_atom": 62}, "notes_on_the_results": {"notes": ["By their coarse meshes of k-points, the list's energies can be several meV off.", "The polarisation is averaged over about 0.1 eV, and is negative since it favours the minority spin.", "The magnetic order is undecided, since the lowest states are too close to rank with confidence. One of them has opposed spins and no net moment, and the values are for another.", "This is the lowest state found from six collinear starts. The list's distances and energies, per V, are from rougher runs with fewer k-points, on the structure relaxed from parallel spins. With the full k-points, and relaxed only where that promised a gain, the best other state lies 3.5 meV per V higher. The list leaves out further states, from +48 up."]}}